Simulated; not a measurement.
{"material": "amorphous Al₉₅La₅ oxynitride with 50% N", "nominal_atomic_percent": {"Al": 43.18, "La": 2.27, "N": 27.27, "O": 27.27}, "how_its_cells_were_made": "The learned potential PET-MAD-S 1.6 cooled 6 melts of about 99 atoms (starting temperature 3300 to 3900 K) at 73 to 86 K/ps, with its pressure corrected to DFT's, to 45% of their starting temperature, and then to 300 K in a few ps. VASP, in r²SCAN+rVV10 without spin, then relaxed each glass's atoms and volume at 0 K. Springs kept the hot anions from pairing. So fast a quench leaves more disorder than a real glass has, and the composition may really crystallise or unmix.", "cell": "Number 1 of 6. One cell's values scatter about the glass's.", "atoms_in_the_cell": {"Al": 43, "La": 2, "N": 27, "O": 27}, "structure": {"method": "A learned potential's quench, last relaxed in r²SCAN+rVV10 by our DFT code.", "cubic_cell_side_angstrom": 10.318, "positions_angstrom": {"Al": [[7.74, 7.52, 9.12], [1.03, 1.71, 3.99], [2.37, 0.9, 1.62], [7.16, 2.08, 4.16], [8.84, 4.46, 10.03], [6.63, 0.89, 6.45], [2.05, 2.18, 6.6], [0.37, 9.32, 2.86], [9.71, 0.83, 5.95], [5.27, 7.13, 7.88], [8.4, 8.48, 6.44], [3.64, 9.58, 6.99], [9.26, 4.49, 3.7], [5.35, 3.53, 6.02], [5.27, 4.31, 0.48], [3.82, 6.33, 2.24], [4.5, 8.62, 10.21], [3.62, 8.85, 3.12], [0.38, 6.08, 9.32], [2.39, 7.24, 7.95], [6.37, 6.97, 1.11], [8.72, 7.35, 3.85], [3.76, 6.26, 5.47], [9.33, 7.22, 1.32], [4.01, 1.19, 4.43], [7.33, 9.44, 2.81], [7.14, 2.84, 1.75], [2.07, 4.13, 4.01], [8.84, 3.37, 6.46], [1.32, 6.51, 3.35], [1.05, 8.72, 5.33], [5.56, 8.81, 5.08], [0.31, 6.0, 5.98], [1.85, 8.5, 0.53], [6.21, 5.18, 3.62], [0.32, 3.08, 8.74], [3.41, 4.43, 8.21], [7.16, 3.37, 8.34], [5.35, 0.91, 1.7], [6.37, 10.3, 9.02], [2.08, 4.18, 0.78], [7.68, 5.71, 6.19], [8.82, 0.52, 8.46]], "La": [[9.4, 0.82, 1.0], [3.75, 1.58, 9.34]], "N": [[3.8, 0.48, 2.71], [8.97, 6.41, 10.0], [5.5, 5.58, 1.89], [7.47, 3.78, 3.35], [7.43, 7.17, 7.35], [1.71, 8.36, 3.64], [8.26, 1.75, 5.55], [3.53, 7.96, 1.34], [5.93, 7.41, 9.71], [5.58, 1.87, 5.15], [0.15, 8.64, 1.18], [9.78, 7.67, 5.49], [9.27, 4.88, 5.53], [5.44, 2.65, 1.11], [0.78, 0.77, 2.49], [2.39, 5.15, 2.38], [6.93, 4.11, 6.66], [8.99, 3.73, 8.31], [7.16, 0.99, 2.51], [9.82, 6.16, 2.88], [0.57, 4.42, 10.09], [2.58, 2.42, 4.79], [7.23, 1.45, 8.25], [3.72, 6.0, 7.45], [7.69, 7.82, 1.96], [1.89, 5.69, 5.01], [5.29, 10.25, 0.12]], "O": [[2.38, 2.45, 0.84], [4.48, 3.19, 7.54], [2.39, 10.16, 0.18], [7.98, 9.42, 9.27], [2.75, 0.77, 7.33], [7.22, 6.45, 4.51], [10.17, 1.35, 9.21], [9.35, 9.88, 7.1], [4.01, 7.13, 3.84], [0.73, 0.2, 5.05], [7.08, 9.51, 5.7], [3.64, 4.47, 10.0], [0.84, 6.2, 7.63], [0.39, 3.37, 3.65], [4.85, 4.83, 4.84], [6.72, 4.41, 9.73], [0.25, 2.24, 6.6], [2.17, 8.46, 6.66], [8.61, 3.09, 0.86], [5.7, 9.01, 3.36], [2.0, 3.3, 8.02], [8.98, 9.25, 3.55], [3.81, 8.44, 8.51], [1.68, 7.27, 9.6], [4.96, 7.62, 6.16], [5.34, 10.23, 7.52], [4.03, 9.83, 5.2]]}}, "density": {"method": "The volume that VASP's r²SCAN+rVV10 gave after the learned potential's quench.", "known_error": "It was 4% from the measured density (root mean square) in 45 oxide glasses and dense films.", "g_per_cm3": 3.4}, "thermal_conductivity": {"method": "Calculated by the harmonic theory of Allen and Feldman, in r²SCAN+rVV10 without spin, by our plane-wave PAW DFT code. That relaxed the cell's atoms again at its volume, to 0.003 eV/Å, and found its force constants by perturbation theory, at 500 eV and Γ. They were interpolated to 4×4×4 wavevectors, with the long-ranged forces of the Born charges. A mode's diffusivity sums its couplings to the others by the heat flux, and we gave that sum's delta function a Gaussian's standard deviation of 1.6 meV, which is four spacings of the lower half of the modes. The modes have Bose–Einstein statistics, and the structure is frozen at every temperature. Anharmonicity, the long free paths of sound waves, any electrons' heat and a film's interfaces are left out.", "known_error": "It usually reads low, and it failed its check on films. For about 55 bulk oxide glasses at room temperature, it gave a median 0.8 of the measured value, and 0.65 to 1.1 for eight in ten. About a quarter of those were measured as diffusivities, which we multiplied by our own heat capacities. For 19 oxide and nitride films the median was 0.8 too, but that range was 0.5 to 1.6, and it predicted the changes between one laboratory's films no better than assuming none. In–Zn and In–Ga–Zn oxides read 0.45 to 0.75, and no oxide of Hf or Zr could be checked. Other temperatures are nearly unchecked, and the cold values can be much lower still, as Si₃N₄'s was at 100 K.", "at_300_k_w_per_m_k": 1.46, "along_x_y_and_z_at_300_k_w_per_m_k": [1.45, 1.5, 1.42], "by_temperature_w_per_m_k": {"100 K": 0.511, "150 K": 0.851, "200 K": 1.12, "250 K": 1.31, "300 K": 1.46, "400 K": 1.64, "500 K": 1.74, "600 K": 1.81}}, "dielectric_response": {"method": "Perturbation theory in r²SCAN+rVV10 by our DFT code, on a shifted 2×2×2 mesh, with the ions' part from the harmonic modes at Γ. One soft mode can dominate that part in a cell.", "known_error": "These weren't themselves checked against measurements. In 356 oxide cells both constants were a median 2% above those of a method in VASP, whose static constant erred by about 25% against measured oxides. That one was 1.6 to 1.8 times too high for five of nine films with much La or Zr, and only 0.4 to 0.6 of the four highest measured constants, those of Nb₂O₅, SrTa₂O₆, LaLuO₃ and a bismuth borate.", "electronic_dielectric_constant": 3.75, "static_dielectric_constant": 11.8, "mean_born_charges_e": {"Al": 2.66, "La": 4.04, "N": -2.42, "O": -2.12}}, "run_times": ["r²SCAN+rVV10 relaxation, perturbation theory with a field and Allen–Feldman sums in our DFT code (99 atoms): 314 s on 16 vCPUs (AMD EPYC)."]}